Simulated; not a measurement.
{"formula": "Hf2CoP", "space_group": "P2_1/m", "property": "electric field gradients and quadrupole couplings", "method": {"name": "r²SCAN", "program": "dft", "known_error": "In our tests on 74 crystals, 83 quadrupole couplings of various elements lay typically 10% from the measured ones, and within 25% four times in five, though small ones can be far off."}, "notes": ["The gradients are for atoms at rest. Vzz is the tensor's principal value of largest size. A coupling is the size of eQVzz/h, for the isotope's tabulated quadrupole moment Q (Stone, IAEA, INDC(NDS)-0833, 2021). A site's number counts its element's sites in the structure's order.", "Spin–orbit coupling is left out, which can move the gradients at and beside Hf. In our tests it moved some heavy elements' by next to nothing, and Bi's in Bi₂Se₃ by over half.", "The remaining notes are on the crystal's structure and ground state.", "r²SCAN puts the magnetic metals Cr, Fe and Co too low in energy beside many of their compounds, so one that has been made can seem unstable, most of all where that element is among its competing phases."], "caution": "Some of these results are doubtful; see the notes after them.", "structure": {"cell": {"a": 5.156, "b": 3.573, "c": 7.373, "beta": 109.25}, "sites": [["Hf", "2e", 0.2039, 0.25, 0.4187], ["Hf", "2e", 0.7277, 0.25, 0.9363], ["Co", "2e", 0.1407, 0.25, 0.7887], ["P", "2e", 0.6382, 0.25, 0.289]], "relaxed_in": "r²SCAN", "starting_structure": "a calculated one from the Materials Project"}, "values": {"sites": {"Hf1": {"Vzz_1e21_V_per_m2": 6.56, "asymmetry": 0.62, "isotope": "177Hf", "quadrupole_coupling_size_MHz": 535, "highest_NQR_line_MHz": 110}, "Hf2": {"Vzz_1e21_V_per_m2": -11.2, "asymmetry": 0.31, "isotope": "177Hf", "quadrupole_coupling_size_MHz": 911, "highest_NQR_line_MHz": 193}, "Co": {"Vzz_1e21_V_per_m2": -2.36, "asymmetry": 0.66, "Vzz_axis": "at 82° to its shortest bond (to P)", "isotope": "59Co", "quadrupole_coupling_size_MHz": 24.0, "highest_NQR_line_MHz": 4.91}, "P": {"Vzz_1e21_V_per_m2": 0.54, "asymmetry": 0.08}}}, "ground_state": {"method": "r²SCAN", "program": "dft", "energy_above_hull_meV_per_atom": 22, "magnetic_order": "none"}, "notes_on_the_results": {"notes": ["By Löwdin's projections, Co's d orbitals hold 7.91 electrons, and dxy + dx²−y² − (dxz + dyz)/2 − dz² is −0.04, with z along the axis of Vzz. These counts move charge from anions to cations, so they compare only between sites with like neighbours, and to about 0.03 electron. A positive imbalance makes Vzz more positive, but uneven p orbitals, which aren't counted, often outweigh it.", "At Hf1, Hf2 and P, a coarser mesh of k-points may change the gradient by up to a quarter, or by 0.04 × 10²¹ V/m² where it is small."]}, "run_times": {"this_property": ["r²SCAN single point with electric field gradients, 2 runs (8 atoms): 17 s (1,512 k-points) and 33 s (3,240 k-points) on 16 vCPUs (AMD EPYC).", "r²SCAN single point (8 atoms, 672 k-points): 14 s on 16 vCPUs (AMD EPYC).", "Together these used 17 vCPU-minutes."]}}